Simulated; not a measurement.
{"material": "amorphous La₀.₆Al₀.₄O₁.₅ on monolayer MoS₂", "family": "amorphous insulators on monolayer channels", "design": {"channel": "MoS2", "host": "La", "guest": "Al", "share": 0.4, "nitrogen": 0}, "what": "one cell of amorphous La₀.₆Al₀.₄O₁.₅", "formula": "Al16La24O60", "method": "Quenched from the melt with the learned potential PET-MAD, which also gave the vibrations, and relaxed with its cell in r²SCAN (our DFT code). The gap with vibrations is from one snapshot, so its difference from the gap at rest is noisy. A gap is at Γ. It passes over one filled level for every 20 anions, and up to as many empty ones that are spread over fewer than ten atoms. The optical permittivity is from r²SCAN in VASP.", "check_against_measurements": {"summary": "This method failed its check, against 20 barriers for holes by photoemission on MoS₂ and WS₂ of one or more layers. A change of insulator was 1.31 eV off (root mean square), where 0.5 was allowed and predicting no change gives 1.28. The values were 1.0 eV off, and the worst, one each of TiO₂ and ZnO, 2.5 eV. Three changes of channel on silica were 0.95 eV off, against 0.57. Six conduction edges by internal photoemission were from 0.4 eV too low to 1.4 eV too high. These figures are from before hydrogen was tethered to the anions in the melt. The channel's gap, which the barrier for electrons subtracts, is unchecked, as are the density, the permittivity and the bonds.", "properties": {}}, "caveats": ["By our own rule, a cell is partly crystallised if its cations' strongest Bragg peak is over half a perfect crystal's. Glassy ones have 0.15 to 0.4 of it, and some lie between.", "The hybrid's gaps of these glasses can miss those of real films by about 2 eV either way. Silica's is 9.9 eV against a measured 8.9 (Afanas'ev and Stesmans, 2000)."], "quench_ps": 14.7, "partly_crystallised": false, "density_g_cm3": 5.241, "optical_permittivity_zz": 3.687, "gap_ev": {"r2scan": 3.877, "hse06": 4.93, "dielectric_dependent_pbe0": 5.864, "dielectric_dependent_pbe0_with_vibrations": 5.697}, "cations": {"Al": {"anions_around": 4.125, "median_bond_angstrom": 1.766}, "La": {"anions_around": 6.75, "median_bond_angstrom": 2.491}}, "largest_force_left_ev_angstrom": 0.048, "structure_from_learned_potential": {"lattice_angstrom": [[11.471, 0.0, 0.0], [0.0, 11.471, 0.0], [0.0, 0.0, 11.471]], "sites_fractional": [["Al", 0.9549, 0.074, 0.2807], ["O", 0.5909, 0.37, 0.9299], ["O", 0.3581, 0.9396, 0.683], ["La", 0.6602, 0.0528, 0.8156], ["Al", 0.1047, 0.5666, 0.4421], ["La", 0.9571, 0.3376, 0.2356], ["La", 0.4511, 0.4847, 0.4667], ["La", 0.917, 0.6691, 0.6814], ["O", 0.2651, 0.3792, 0.1376], ["O", 0.598, 0.739, 0.1608], ["O", 0.1023, 0.8247, 0.062], ["La", 0.7592, 0.7748, 0.9305], ["O", 0.0635, 0.303, 0.031], ["La", 0.271, 0.7432, 0.6576], ["O", 0.3886, 0.1042, 0.4895], ["La", 0.391, 0.7766, 0.3574], ["La", 0.2301, 0.0095, 0.1483], ["O", 0.817, 0.8868, 0.7581], ["Al", 0.726, 0.3137, 0.9909], ["La", 0.9482, 0.508, 0.9522], ["O", 0.1658, 0.5815, 0.5817], ["O", 0.1823, 0.0864, 0.6072], ["La", 0.9578, 0.1654, 0.9379], ["O", 0.0575, 0.1798, 0.3182], ["La", 0.7182, 0.8348, 0.2925], ["Al", 0.8913, 0.626, 0.19], ["O", 0.572, 0.4314, 0.6501], ["O", 0.9654, 0.7186, 0.8796], ["La", 0.7835, 0.1095, 0.5213], ["Al", 0.7522, 0.0378, 0.0922], ["Al", 0.0833, 0.8126, 0.912], ["O", 0.3371, 0.5692, 0.7743], ["La", 0.044, 0.8383, 0.4229], ["O", 0.6168, 0.2301, 0.4598], ["Al", 0.2747, 0.6146, 0.9069], ["Al", 0.2043, 0.3581, 0.0003], ["O", 0.8099, 0.6287, 0.0609], ["Al", 0.9603, 0.9387, 0.7282], ["O", 0.3847, 0.3419, 0.3453], ["O", 0.564, 0.7595, 0.8308], ["Al", 0.811, 0.5917, 0.441], ["O", 0.7523, 0.5848, 0.7937], ["O", 0.5594, 0.8863, 0.4081], ["O", 0.8934, 0.1241, 0.1479], ["O", 0.1259, 0.4417, 0.3586], ["La", 0.7904, 0.3962, 0.6977], ["La", 0.5422, 0.5515, 0.8062], ["O", 0.8546, 0.9129, 0.0748], ["O", 0.3177, 0.153, 0.246], ["O", 0.0651, 0.2971, 0.5827], ["O", 0.2069, 0.743, 0.8563], ["O", 0.9828, 0.4925, 0.7487], ["La", 0.1779, 0.4203, 0.71], ["O", 0.932, 0.7622, 0.2445], ["O", 0.0281, 0.8382, 0.6323], ["La", 0.5982, 0.8174, 0.609], ["Al", 0.2985, 0.0015, 0.5555], ["O", 0.053, 0.954, 0.8529], ["O", 0.881, 0.9864, 0.3868], ["O", 0.1095, 0.2085, 0.8037], ["O", 0.317, 0.2945, 0.918], ["O", 0.3719, 0.6399, 0.02], ["O", 0.0524, 0.9574, 0.2417], ["O", 0.4084, 0.5907, 0.2892], ["O", 0.6285, 0.0121, 0.6171], ["O", 0.4819, 0.2591, 0.1061], ["La", 0.4703, 0.8338, 0.0233], ["O", 0.0083, 0.5354, 0.158], ["Al", 0.7069, 0.3472, 0.4065], ["Al", 0.9813, 0.8634, 0.1427], ["O", 0.7385, 0.1577, 0.9867], ["Al", 0.3701, 0.2916, 0.2037], ["O", 0.8253, 0.2591, 0.3682], ["Al", 0.0667, 0.1691, 0.6606], ["O", 0.6478, 0.9477, 0.992], ["O", 0.7716, 0.389, 0.1141], ["O", 0.3891, 0.9148, 0.2091], ["La", 0.5032, 0.2325, 0.6278], ["O", 0.4852, 0.161, 0.8411], ["O", 0.9615, 0.6219, 0.4656], ["La", 0.6153, 0.5327, 0.1692], ["O", 0.7498, 0.7156, 0.5084], ["O", 0.3315, 0.3465, 0.5895], ["O", 0.674, 0.0216, 0.2234], ["O", 0.1742, 0.5014, 0.945], ["La", 0.2153, 0.2537, 0.4321], ["O", 0.608, 0.44, 0.339], ["O", 0.9403, 0.083, 0.6751], ["Al", 0.469, 0.2702, 0.9534], ["O", 0.4403, 0.6939, 0.549], ["O", 0.7828, 0.5936, 0.2917], ["La", 0.2826, 0.0799, 0.8207], ["O", 0.1702, 0.6824, 0.3572], ["O", 0.7806, 0.4537, 0.4982], ["O", 0.7143, 0.2147, 0.696], ["La", 0.5061, 0.0828, 0.3219], ["O", 0.32, 0.9747, 0.9755], ["O", 0.846, 0.3346, 0.8923], ["La", 0.2237, 0.5689, 0.1929], ["O", 0.246, 0.8841, 0.4728]]}, "structure_after_r2scan": {"lattice_angstrom": [[11.074, 0.157, -0.039], [0.157, 11.598, -0.17], [-0.039, -0.17, 11.661]], "sites_fractional": [["Al", 0.9389, 0.0903, 0.2829], ["O", 0.5907, 0.3814, 0.9295], ["O", 0.3435, 0.9485, 0.6853], ["La", 0.6707, 0.0566, 0.8096], ["Al", 0.1066, 0.5655, 0.4496], ["La", 0.9743, 0.3434, 0.2276], ["La", 0.4754, 0.4881, 0.4576], ["La", 0.9232, 0.6619, 0.6827], ["O", 0.2621, 0.3914, 0.1466], ["O", 0.597, 0.7481, 0.1337], ["O", 0.1089, 0.8164, 0.073], ["La", 0.755, 0.7713, 0.9333], ["O", 0.0688, 0.3057, 0.03], ["La", 0.271, 0.7452, 0.6621], ["O", 0.3825, 0.1019, 0.493], ["La", 0.3928, 0.7806, 0.3599], ["La", 0.2166, 0.0318, 0.1614], ["O", 0.8102, 0.8645, 0.7546], ["Al", 0.73, 0.3165, 0.9824], ["La", 0.9378, 0.5074, 0.9504], ["O", 0.1615, 0.5834, 0.5921], ["O", 0.1583, 0.0951, 0.5857], ["La", 0.9634, 0.1647, 0.9363], ["O", 0.0729, 0.1766, 0.2959], ["La", 0.7189, 0.838, 0.2668], ["Al", 0.892, 0.6265, 0.1973], ["O", 0.5766, 0.4323, 0.6376], ["O", 0.9727, 0.7155, 0.8827], ["La", 0.7953, 0.113, 0.5287], ["Al", 0.7521, 0.038, 0.0837], ["Al", 0.0875, 0.8109, 0.9244], ["O", 0.3388, 0.5663, 0.7832], ["La", 0.0411, 0.8405, 0.4268], ["O", 0.6258, 0.227, 0.4525], ["Al", 0.279, 0.6196, 0.9136], ["Al", 0.2065, 0.3719, 0.0075], ["O", 0.8105, 0.6324, 0.0692], ["Al", 0.9566, 0.9232, 0.7429], ["O", 0.3789, 0.3552, 0.352], ["O", 0.5572, 0.7575, 0.8231], ["Al", 0.8088, 0.5796, 0.441], ["O", 0.7655, 0.5783, 0.8111], ["O", 0.5701, 0.8796, 0.4041], ["O", 0.9022, 0.108, 0.1322], ["O", 0.11, 0.4304, 0.3804], ["La", 0.8095, 0.3844, 0.6789], ["La", 0.5562, 0.5516, 0.7962], ["O", 0.8455, 0.8985, 0.0873], ["O", 0.332, 0.1664, 0.2491], ["O", 0.9548, 0.2554, 0.5843], ["O", 0.2224, 0.7536, 0.8658], ["O", 0.9923, 0.4832, 0.7472], ["La", 0.1926, 0.424, 0.7245], ["O", 0.9382, 0.7607, 0.2508], ["O", 0.036, 0.8332, 0.6418], ["La", 0.6046, 0.8174, 0.6126], ["Al", 0.2858, 0.0059, 0.5569], ["O", 0.0435, 0.9483, 0.8705], ["O", 0.8785, 0.9897, 0.3887], ["O", 0.1091, 0.2145, 0.7901], ["O", 0.3151, 0.3114, 0.9144], ["O", 0.3722, 0.6444, 0.0315], ["O", 0.049, 0.9581, 0.2522], ["O", 0.4302, 0.596, 0.2838], ["O", 0.631, 0.014, 0.6168], ["O", 0.4833, 0.2809, 0.1014], ["La", 0.4562, 0.8441, 0.0199], ["O", 0.0148, 0.5358, 0.1655], ["Al", 0.7189, 0.3252, 0.3792], ["Al", 0.9841, 0.8622, 0.1523], ["O", 0.7382, 0.162, 0.9848], ["Al", 0.3771, 0.3048, 0.2089], ["O", 0.8354, 0.2249, 0.334], ["Al", 0.0404, 0.1606, 0.6638], ["O", 0.6475, 0.9546, 0.9804], ["O", 0.7874, 0.3943, 0.1002], ["O", 0.3796, 0.9186, 0.2138], ["La", 0.5068, 0.234, 0.6247], ["O", 0.4865, 0.1708, 0.8392], ["O", 0.9587, 0.6275, 0.4656], ["La", 0.6112, 0.5339, 0.158], ["O", 0.7388, 0.6705, 0.5461], ["O", 0.3214, 0.34, 0.5942], ["O", 0.669, 0.026, 0.2116], ["O", 0.1736, 0.5132, 0.9546], ["La", 0.2171, 0.2537, 0.431], ["O", 0.6166, 0.4177, 0.3104], ["O", 0.9253, 0.0666, 0.708], ["Al", 0.4703, 0.2824, 0.9513], ["O", 0.4414, 0.6948, 0.5481], ["O", 0.7736, 0.6066, 0.2962], ["La", 0.2862, 0.0904, 0.8241], ["O", 0.1794, 0.6726, 0.3669], ["O", 0.7941, 0.4322, 0.4666], ["O", 0.708, 0.2199, 0.697], ["La", 0.5088, 0.0762, 0.3285], ["O", 0.307, 0.001, 0.9844], ["O", 0.8483, 0.3294, 0.8808], ["La", 0.229, 0.5875, 0.1872], ["O", 0.2436, 0.8838, 0.4758]]}, "run_times": ["r²SCAN and HSE06 on the channel in our DFT code, 2 runs (3 to 12 atoms): 8 to 30 s each on 16 vCPUs (AMD EPYC, Intel Xeon).", "melt, quench and vibrations of the glass with PET-MAD, 6 runs (100 atoms): 806 to 864 s each on 4 vCPUs (Intel Xeon).", "r²SCAN relaxation of the glass in our DFT code, 6 runs (100 atoms): 93 to 363 s each on 16 vCPUs (AMD EPYC, Intel Xeon).", "levels of the glass in our DFT code, once with HSE06 and twice with dielectric-dependent PBE0, 6 runs (100 atoms): 216 to 385 s each on 16 vCPUs (AMD EPYC).", "melt and quench of the film with PET-MAD, 16 runs (122 atoms): 1,519 to 2,433 s each on 4 vCPUs (AMD EPYC).", "relaxation of the sheet on the film with PET-MAD and D3, 16 runs (158 atoms): 473 to 673 s each on 4 vCPUs (AMD EPYC).", "r²SCAN+rVV10 relaxation of the stack in our DFT code, 16 runs (158 atoms): 81 to 330 s each on 16 vCPUs (AMD EPYC, Intel Xeon)."]}